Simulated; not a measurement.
{"formula": "Sc2CBr2", "space_group": "P-3m1", "property": "electric field gradients and quadrupole couplings", "method": {"name": "r²SCAN+rVV10", "program": "dft", "known_error": "In our tests on 74 crystals, 83 quadrupole couplings of various elements lay typically 10% from the measured ones, and within 25% four times in five, though small ones can be far off."}, "notes": ["The gradients are for atoms at rest. Vzz is the tensor's principal value of largest size. A coupling is the size of eQVzz/h, for the isotope's tabulated quadrupole moment Q (Stone, IAEA, INDC(NDS)-0833, 2021)."], "caution": "The crystal's structure or ground state is in some doubt; see the notes after the results.", "values": {"sites": {"Sc": {"Vzz_1e21_V_per_m2": 0.3, "asymmetry": 0.0, "isotope": "45Sc", "quadrupole_coupling_size_MHz": 1.62, "highest_NQR_line_MHz": 0.347}, "C": {"Vzz_1e21_V_per_m2": 0.062, "asymmetry": 0.0}, "Br": {"Vzz_1e21_V_per_m2": 6.62, "asymmetry": 0.0, "Vzz_axis": "along c", "isotope": "79Br", "quadrupole_coupling_size_MHz": 49.4, "highest_NQR_line_MHz": 24.7}}}, "structure": {"cell": {"a": 3.504, "c": 9.359}, "sites": [["Sc", "2d", "1/3", "2/3", 0.1294], ["C", "1a", 0, 0, 0], ["Br", "2d", "1/3", "2/3", 0.6756]], "relaxed_in": "r²SCAN+rVV10", "starting_structure": "a calculated one from the Open Quantum Materials Database"}, "ground_state": {"method": "r²SCAN+rVV10", "program": "dft", "energy_above_hull_meV_per_atom": 0, "magnetic_order": "none"}, "notes_on_the_results": {"notes": ["By Löwdin's projections, Br's p orbital along the axis of Vzz holds 1.78 electrons, and the two across it 1.80 each on average. These counts move charge from anions to cations, so they compare only between sites with like neighbours, and to about 0.03 electron. In our tests an imbalance of under 0.2 electron followed the gradient poorly.", "The remaining notes are on the crystal's structure and ground state.", "At its size, the gap in r²SCAN+rVV10 is typically 20 to 40% too narrow, by our tests, and can be under half the real one."]}, "run_times": {"this_property": ["r²SCAN+rVV10 single point with electric field gradients (5 atoms, 432 k-points): 15 s on 4 vCPUs (Intel Xeon).", "r²SCAN+rVV10 single point (5 atoms, 432 k-points): 15 s on 4 vCPUs (Intel Xeon).", "Together these used 2.0 vCPU-minutes."]}}